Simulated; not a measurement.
{"formula": "Dy3Ru4Si12", "space_group": "Cmce", "property": "Mössbauer parameters", "of": {"nucleus": "99Ru"}, "method": {"name": "r²SCAN", "program": "our DFT code", "known_error": "In our tests its isomer shifts missed 11 measured ones by 0.06 mm/s on average, of a range of 1.9."}, "notes": ["The parameters are for atoms at rest. Velocities are for the γ ray of 89.4 keV. The coupling is eQVzz, for the excited level's tabulated quadrupole moment Q of +231 mb (Stone, IAEA, INDC(NDS)-0833, 2021). A site's number counts its element's sites in the structure's order.", "The isomer shift is against Ru metal, from the density at the nucleus by a straight line that is fitted to the measured shifts of 11 sites. Four of those are complex ions, which we calculated in salts of our own choice. We haven't compared this nucleus's calculated couplings with measured ones. Any hyperfine field from the 4f moments of Dy is left out.", "Where the asymmetry is near 1, the signs and Vzz's axis say little.", "The remaining notes are on the crystal's structure and ground state.", "Dy is calculated as trivalent, with its 4f electrons held in the core, so their moment and levels are left out. Its PAW file is pslibrary's, regenerated with an added f projector that was set by agreement with VASP."], "structure": {"cell": {"a": 18.441, "b": 8.098, "c": 8.102}, "sites": [["Dy", "4a", 0, 0, 0], ["Dy", "8e", 0.25, 0.2468, 0.25], ["Ru", "8d", 0.169, 0, 0], ["Ru", "8f", 0, 0.127, 0.6272], ["Si", "8d", 0.2945, 0, 0], ["Si", "8f", 0, 0.1662, 0.3341], ["Si", "16g", 0.1172, 0.0042, 0.7273], ["Si", "16g", 0.1172, 0.2273, 0.5055]], "relaxed_in": "r²SCAN", "starting_structure": "a calculated one from the Materials Project"}, "values": {"sites": {"Ru1": {"isomer_shift_mm_per_s": -0.26, "quadrupole_coupling_mm_per_s": -0.31, "Vzz_1e21_V_per_m2": -4.03, "asymmetry": 0.27, "Vzz_axis": "along a (towards a neighbouring Si)"}, "Ru2": {"isomer_shift_mm_per_s": -0.29, "quadrupole_coupling_mm_per_s": 0.32, "Vzz_1e21_V_per_m2": 4.18, "asymmetry": 0.82, "Vzz_axis": "at 90° to its shortest bond (to Si)"}}, "mean_isomer_shift_mm_per_s": -0.28}, "ground_state": {"method": "r²SCAN", "program": "our DFT code", "energy_above_hull_meV_per_atom": 3, "magnetic_order_without_4f_moments": "none"}, "notes_on_the_results": {"notes": ["By Löwdin's projections, Ru1's d orbitals hold 7.61 electrons, and dxy + dx²−y² − (dxz + dyz)/2 − dz² is −0.11, with z along the axis of Vzz; Ru2's d orbitals hold 7.60 electrons, and dxy + dx²−y² − (dxz + dyz)/2 − dz² is +0.08, with z along the axis of Vzz. These counts move charge from anions to cations, so they compare only between sites with like neighbours, and to about 0.03 electron. A positive imbalance makes Vzz more positive, but uneven p orbitals, which aren't counted, often outweigh it."]}, "run_times": {"this_property": ["Our DFT code, r²SCAN single point with electric field gradients, 2 runs (38 atoms): 17 s (90 k-points) and 28 s (200 k-points) on 16 vCPUs (AMD EPYC).", "Our DFT code, r²SCAN single point (38 atoms, 144 k-points): 42 s on 16 vCPUs (AMD EPYC).", "Together these used 23 vCPU-minutes."]}}